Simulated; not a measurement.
{"formula": "BaPd5In2", "space_group": "Immm", "property": "Bader charges", "method": {"name": "r²SCAN, with Bader's analysis of the density", "program": "our DFT code", "known_error": "In our tests on over 100 crystals, our DFT code's and VASP's mean charges of an element differed by 0.01 e in the median, and by about 0.3 e at most, in perchlorates, where our DFT code's match a calculation with all the electrons."}, "notes": ["Sites are numbered by element in the order of the structure's list, and are given only where an element's atoms differ by 0.05 e or more.", "A Bader charge is not an oxidation state: in a salt it's usually smaller, and in an alloy it also counts how the atoms share the space.", "Our own script averages the atoms' charges, and gives any maximum of the density on a bond between two like atoms of a non-metal or metalloid to those atoms.", "Electrons between the atoms, as in an electride, count as an atom's unless the density has a maximum there."], "values": {"mean_charges_e": {"Ba": 1.28, "Pd": -0.47, "In": 0.53}, "charges_of_unlike_sites_e": {"Pd1": -0.35, "Pd2": -0.5}, "mean_basin_volumes_Å3": {"Ba": 25.2, "Pd": 20.5, "In": 18.8}}, "structure": {"cell": {"a": 4.175, "b": 7.144, "c": 11.086}, "sites": [["Ba", "2a", 0, 0, 0], ["Pd", "2d", 0.5, 0, 0.5], ["Pd", "8l", 0, 0.1924, 0.371], ["In", "4j", 0.5, 0, 0.264]], "relaxed_in": "r²SCAN", "starting_structure": "a calculated one from the Alexandria database"}, "ground_state": {"method": "r²SCAN", "program": "our DFT code", "energy_above_hull_meV_per_atom": 103, "magnetic_order": "none"}, "run_times": {"this_property": ["Our DFT code, r²SCAN single point with Bader charges (8 atoms, 540 k-points): 43 s on 4 vCPUs (Intel Xeon)."]}}